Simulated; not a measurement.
{"formula": "YAg3Ga3", "space_group": "P2_1/m", "property": "relaxed structure and formation energy", "method": {"name": "r²SCAN", "program": "dft", "known_error": "On alloys and other crystals with few anions or none in our tests, it missed measured formation enthalpies by 0.05 eV per atom and volumes by 1.5% on average. Its competing phases and elements may have used any of our builds. Put on one zero, their energies agreed within 0.13 meV per atom in nine of ten, but about one magnetic run in fifty ended in another state."}, "notes": ["A learned potential took the relaxation's first steps, and DFT finished it. No distortion of lower symmetry was looked for, except any that an order of spins or orbitals brings, so the crystal may be unstable against one.", "The hull is built from a list of measured and predicted phases of these elements, in the same method. Most of those were relaxed by a learned potential and then loosely by DFT, which in a few left the potential's cell as it was.", "In our tests the cohesive energies of 22 transition metals missed by 0.4 eV per atom on average, and a compound carries its elements' errors in proportion.", "The states at the Fermi level are averaged over about 0.1 eV.", "A label such as Ag1 counts that element's sites, in the structure's order.", "The formation energy is relative to hcp Y (ferromagnetic in r²SCAN, unlike the real metal; the moments lower that metal by about 40 meV per Y atom), fcc Ag and α-Ga.", "Our list of phases has no other structure of this formula, so none was compared."], "structure": {"cell": {"a": 6.847, "b": 4.328, "c": 9.351, "beta": 110.66}, "sites": [["Y", "2e", 0.2335, 0.25, 0.1197], ["Ag", "2e", 0.0007, 0.25, 0.7495], ["Ag", "2e", 0.1191, 0.25, 0.4576], ["Ag", "2e", 0.6733, 0.25, 0.3575], ["Ga", "2e", 0.433, 0.25, 0.8421], ["Ga", "2e", 0.5836, 0.25, 0.6082], ["Ga", "2e", 0.7743, 0.25, 0.1076]], "relaxed_in": "r²SCAN", "before_relaxation": {"source": "a calculated one from the Alexandria database", "space_group": "P2_1/m", "cell": {"a": 6.644, "b": 4.332, "c": 9.615, "beta": 105.32}, "sites": [["Y", "2e", 0.238, 0.25, 0.1116], ["Ag", "2e", 0.0113, 0.25, 0.7409], ["Ag", "2e", 0.1423, 0.25, 0.453], ["Ag", "2e", 0.676, 0.25, 0.3556], ["Ga", "2e", 0.4361, 0.25, 0.8416], ["Ga", "2e", 0.594, 0.25, 0.6138], ["Ga", "2e", 0.7786, 0.25, 0.1045]]}}, "values": {"formation_energy_eV_per_atom": -0.253, "energy_above_hull_meV_per_atom": 89, "cohesive_energy_eV_per_atom": 3.29, "band_gap_eV": 0.0, "states_at_fermi_level_per_eV_per_atom": 0.32, "unenhanced_sommerfeld_coefficient_mJ_per_K2_per_mol_of_atoms": 0.75, "density_g_per_cm3": 7.96, "volume_Å3_per_atom": 18.52, "magnetic_order": "none", "dimensions_of_bonding": 3, "is_polar": false, "nearest_neighbours_Å": {"Ag–Ga": 2.62, "Ga–Ga": 2.72, "Ag–Ag": 2.82, "Y–Ga": 3.02}, "neighbours": {"Y": "8 Ga at 3.02 to 3.33 Å and 5 Ag at 3.05 to 3.51 Å", "Ag1": "4 Ga (1 at 2.69, 2 at 2.72 and 1 at 2.78 Å), 3 Ag (2 at 2.83 and 1 at 3.11 Å) and 3 Y (2 at 3.18 and 1 at 3.26 Å)", "Ag2": "8 Ag at 2.82 to 3.11 Å, 5 Ga at 2.99 to 3.48 Å and 1 Y at 3.51 Å", "Ag3": "6 Ga at 2.62 to 2.88 Å, 3 Ag (2 at 2.82 and 1 at 2.86 Å) and 1 Y at 3.05 Å", "Ga1": "4 Ga (2 at 2.72, 1 at 2.73 and 1 at 2.74 Å), 3 Ag at 2.78 Å and 3 Y (2 at 3.07 and 1 at 3.33 Å)", "Ga2": "7 Ag at 2.62 to 3.18 Å, 3 Ga (1 at 2.73 and 2 at 2.91 Å) and 2 Y at 3.24 Å [distorted cuboctahedron]", "Ga3": "4 Ag (1 at 2.66, 2 at 2.72 and 1 at 3.29 Å), 3 Ga (2 at 2.72 and 1 at 2.74 Å) and 3 Y (2 at 3.02 and 1 at 3.11 Å)"}, "shortest_distances_of_other_pairs_Å": {"Y–Y": 3.86}, "lowest_mixture_of_other_formulas": [{"formula": "YAgGa3", "space_group": "I-4m2", "share_of_atoms": 0.714, "formation_energy_eV_per_atom": -0.479, "structure_is_by_analogy": true}, {"formula": "Ag", "share_of_atoms": 0.286}], "energy_above_that_mixture_meV_per_atom": 89}, "notes_on_the_results": {"notes": ["No lower state came from starting with parallel or opposed spins."]}, "run_times": {"relaxation_and_ground_state": ["The learned potential PET-MAD, first guess at the structure, which DFT may not use (14 atoms): 11 s on 4 vCPUs (AMD EPYC).", "r²SCAN single point, 4 runs (14 atoms): from 29 s (120 k-points, light settings) to 41 s (36 k-points, spin-polarised) on 4 vCPUs (Intel Xeon), summing to 2.2 min.", "r²SCAN single point, 9 runs: from 13 s (14 atoms, 120 k-points, spin-polarised, light settings) to 68 s (28 atoms, 60 k-points, spin-polarised, light settings) on 16 vCPUs (Intel Xeon), summing to 4.6 min.", "r²SCAN relaxation (14 atoms, 144 k-points, 12 steps): 51 s on 16 vCPUs (Intel Xeon).", "r²SCAN single point with band energies (14 atoms, 180 k-points, bands at 252 k-points): 42 s on 16 vCPUs (Intel Xeon).", "Together these used 1.8 vCPU-hours."]}}